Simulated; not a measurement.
{"formula": "Y8NSe3S3", "space_group": "R-3m", "property": "plasma frequency and Fermi velocity", "method": {"name": "r²SCAN", "program": "The DFT code and BoltzTraP2 26.3.1", "known_error": "In our tests on 28 metals, its plasma frequencies missed the measured ones by 13% in the median and were mostly too high, most of all in the magnets Fe and FeSn, at 1.7 and 2.6 times the measured."}, "notes": ["BoltzTraP2 interpolated the bands from 489 irreducible k-points. The sums over the Fermi surface are at 300 K, without spin–orbit coupling. The plasma frequency is Drude's, unscreened. All electrons are taken to have one mean free path λ, which isn't calculated. Correlations that make electrons heavier are left out."], "values": {"plasma_frequency_eV": 2.42, "rms_fermi_velocity_1e5_m_per_s": 4.17, "resistivity_times_mean_free_path_1e-16_ohm_m2": 37.3, "lowest_plasma_frequency_eV": 1.65, "highest_plasma_frequency_eV": 2.72, "resistivity_times_mean_free_path_along_best_axis_1e-16_ohm_m2": 29.5, "resistivity_times_mean_free_path_along_worst_axis_1e-16_ohm_m2": 79.0}, "structure": {"cell": {"a": 7.804, "c": 19.594}, "sites": [["Y", "6c", 0, 0, 0.2585], ["Y", "18h", 0.1525, 0.8475, 0.0707], ["N", "3a", 0, 0, 0], ["Se", "9d", 0.5, 0, 0.5], ["S", "9e", 0.5, 0, 0]], "relaxed_in": "r²SCAN", "starting_structure": "a calculated one from the Alexandria database"}, "ground_state": {"method": "r²SCAN", "program": "dft", "energy_above_hull_meV_per_atom": 49, "magnetic_order": "none"}, "notes_on_the_results": {"notes": ["The plasma frequency is 2.72 eV in the ab plane and 1.65 along c, with a root mean square of 2.42. On their own k-mesh, these sums have 0.30 states per eV and atom at the Fermi level.", "The resistivity times λ is 29.5 × 10⁻¹⁶ Ω m² in the ab plane and 79.0 along c, with a harmonic mean of 37.3."]}, "run_times": {"this_property": ["r²SCAN single point with band energies, 7 runs (15 atoms, 5×5×5 k-mesh): from 11 s (bands at 32 k-points) to 33 s (bands at 320 k-points) on 16 vCPUs (AMD EPYC), summing to 2.5 min.", "BoltzTraP2, band interpolation and Boltzmann transport, 4 runs (15 atoms, 5 bands): from 3 s (32 irreducible k-points) to 4 s (489 irreducible k-points) on 4 vCPUs (AMD EPYC), summing to 13 s.", "Together these used 41 vCPU-minutes."]}}